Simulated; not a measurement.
{"series": "Guests put into the same voids of amorphous Pd₈₀Si₂₀, in which only the guest changes", "guest": "Rh", "host": "amorphous Pd₈₀Si₂₀", "what": "One extra Rh atom, put in turn into each cell's roomiest void and the roomiest that lies 4.5 Å or more from that, and the lowest way that was found out of the place in which it comes to rest. That can be the site of a host atom, which it has pushed away. These are single hops, often uphill or with neighbours moving too, and not a path across the film.", "method": "Plane-wave PAW DFT in our DFT code, in neutral cells at the host's own lattice, with a Gaussian smearing of 0.1 eV and no vibrational terms. r²SCAN relaxed the atoms to about 0.025 eV/Å, and ran climbing-image elastic bands to 0.06, at the one k-point (¼, ¼, ¼) and without the program's default test that a top has only one unstable direction. Its energies are single points with a search for lower electronic states, on a shifted 2×2×2 mesh, with a smooth cutoff centred on 510 eV, and are extrapolated to no smearing. PBEsol and RPBE have the same structures, scaled to the host's volume in that functional, with no relaxation or search of their own, so a very low barrier can come out negative. They start from r²SCAN's state, or for a foreign guest from V to Ni afresh, with a moment on it.", "search": "The learned potential PET-MAD-S 1.6 let the guest fall, up to six times, to any lower state that it found within 2 Å or behind a barrier under 0.3 eV. It then pulled it in up to 16 directions until it rested in a well 2 Å or more away, and relaxed up to six of those paths. r²SCAN ran up to four of the lowest. From r²SCAN's start, another learned potential then made bands to up to 32 points around the guest, and r²SCAN ran up to three of the lowest. Where r²SCAN met a lower start, both searches proposed again from there, for up to six rounds in all. r²SCAN's lowest band from the last start that moves the guest 1.8 Å or more is given, with any that ends in a well preferred.", "definitions": "The solution energy is the cell's with the guest, less the host's and that of an atom of the guest's element. Where the host relaxed to a lower state once the guest was taken out, that state is the reference (host_settled_by_eV). The barrier is the path's top over its start, and the top over the element is the sum of those two. Any settling of the glass along the path counts in its top and end. An element's reference is its crystal, relaxed in each functional: face-centred cubic Rh. A rate is (kT/h) exp(−barrier/kT), with that prefactor assumed, for a guest that is already at the start. It ignores the hop back, and so is no rate of diffusion. Neighbours lie within 0.45 Å of the sum of the two covalent radii. Charges and volumes are Bader's, and are null where the program warned of unstable basins at or beside the guest, and for Be, whose charges proved erratic. Moments are Hirshfeld's, and in a host that is otherwise no magnet a small one on the cell alone may be an artefact. atoms_near lists those within 3.6 Å of the guest, by their x, y and z from it in Å. band is at the one k-point, and gives each image's distance of the guest from its start in Å, and its energy in eV. Of the other bands, an unfinished one was usually stopped as too high, so its top is no saddle, and one to no well ends under 0.05 eV below its top. band's_warnings are the program's own codes. estimated_change_at_a_relaxed_volume_eV comes from the pressures and the bulk modulus, and isn't included in any value.", "lab_check": "This missed its check. In 16 scored cases in Pd–Cu–Si and Fe–Ni–B glasses, the main method's mean barrier was on average 58% from the measured activation energy of diffusion (as tabulated by Faupel et al., Rev. Mod. Phys., 2003), and too low in all, where our mark was 25%. So these single hops' barriers and rates shouldn't be taken for those of long-range diffusion. Changes between guests in one glass were off by a mean of 0.84 eV, or 95% of their measured size, and 29 of the 45 over 0.3 eV had the right sign. No solution energy was checked.", "known_errors": "Sites differ, so in nitrides and carbides a case's mean solution energy has a standard error of about 0.24 eV (34% of its typical size), and its mean barrier one of 0.23 eV (18%). In other hosts those are 0.16 eV (26%) and 0.18 eV (16%). A missed path leaves a barrier too high, and a missed site leaves a solution energy too high and usually its barrier too low. A settling of the glass that no run exposed counts as binding, and leaves a solution energy too low. The later rounds of the search lowered the first round's top by over 0.1 eV in 161 of 791 voids. In 5% of hops the motion across the top is chiefly the host's, so the barrier of the guest's own step may differ. In 15 cases, a search twice as hard from another seed moved 90 solution energies by a mean of 0.24 eV (31% of their mean size): 22 down and 14 up by over 0.1 eV, and at worst by 2.0. It moved 88 barriers by a mean of 0.29 eV (22% of their mean size): 22 down and 24 up by over 0.1 eV, and at worst by 2.5. It moved those 15 cases' mean barriers by a mean of 0.16 eV (12% of their mean size). Going from the one k-point to the mesh moved 1309 barriers of voids and vacancies by a mean of 0.05 eV (5% of their mean size), and a 3×3×3 mesh then moved 16 voids' barriers by a mean of 0.02 eV (1% of their mean size). VASP's r²SCAN, on the same structures, differed from 23 barriers by a mean of 0.005 eV (0.5% of their mean size). The test of a top's order left 13 voids' barriers unchanged, 12 of them in metallic glasses. Three more, in trial cells of nitrides, gave no comparison, as the repeat found a lower start. No larger cell was tried.", "the_host": {"cells": "3 periodic cells with no surface, chosen from four or five for a low energy and no strong Bragg peak, though so small a cell can be partly ordered or demixed. Learned potentials quenched them from the melt (NEP89, under 1 GPa, at about 2 and 8 K/ps). The learned PET-MAD-S 1.6 annealed each briefly and kept whichever of 490 or more local disturbances, swaps of unlike atoms among them, lowered it, and r²SCAN relaxed it to about zero stress. Such a glass can still settle further, and a deposited film can be more porous, less pure or crystalline.", "atoms_in_a_cell": {"Pd": 80, "Si": 20}, "in_r²SCAN_without_spin": {"density_g_cm3": 10.2, "one_cell's_rough_bulk_modulus_GPa": 170, "states_at_the_Fermi_level_per_eV_and_atom": 0.42, "mean_Bader_charges_e": {"Pd": -0.27, "Si": 1.08}}}, "over_the_voids": {"solution_energy_eV": {"count": 6, "mean": {"r²SCAN": 0.63, "PBEsol": 0.63, "RPBE": 0.61}, "r²SCAN's_range": [0.3, 1.01], "r²SCAN's_standard_error": 0.1, "methods'_agreement_beyond_0.05_eV": {"on_each_member's_sign": {"agree": 6, "disagree": 0}, "on_each_pair's_order": {"agree": 12, "disagree": 2, "too_close_to_tell": 1}}}, "barrier_eV": {"count": 6, "mean": {"r²SCAN": 0.95, "PBEsol": 0.97, "RPBE": 0.85}, "r²SCAN's_range": [0.58, 1.25], "r²SCAN's_standard_error": 0.12, "methods'_agreement_beyond_0.05_eV": {"on_each_member's_sign": {"agree": 6, "disagree": 0}, "on_each_pair's_order": {"agree": 10, "disagree": 2, "too_close_to_tell": 3}}}, "top_over_the_element_eV": {"count": 6, "mean": {"r²SCAN": 1.58, "PBEsol": 1.6, "RPBE": 1.45}, "r²SCAN's_range": [1.25, 1.99], "r²SCAN's_standard_error": 0.13, "methods'_agreement_beyond_0.05_eV": {"on_each_member's_sign": {"agree": 6, "disagree": 0}, "on_each_pair's_order": {"agree": 11, "disagree": 2, "too_close_to_tell": 2}}}}, "voids": [{"cell": 1, "took_the_site_of_a_host_atom": "Pd", "solution_energy_eV": {"r²SCAN": 0.66, "PBEsol": 0.74, "RPBE": 0.6}, "barrier_eV": {"r²SCAN": 0.58, "PBEsol": 0.53, "RPBE": 0.52}, "top_over_the_element_eV": {"r²SCAN": 1.25, "PBEsol": 1.28, "RPBE": 1.12}, "end_over_start_eV": {"r²SCAN": 0.4, "PBEsol": 0.34, "RPBE": 0.41}, "log10_of_the_hop's_rate_per_s": {"100 °C": {"r²SCAN": 5.0, "PBEsol": 5.7, "RPBE": 5.9, "spread": 0.9}, "400 °C": {"r²SCAN": 8.8, "PBEsol": 9.2, "RPBE": 9.3, "spread": 0.5}}, "in_r²SCAN": {"start's_distance_from_the_void_Å": 1.4, "at_the_start": {"neighbours": {"Pd": {"count": 8, "shortest_Å": 2.63, "mean_Å": 2.85}, "Si": {"count": 3, "shortest_Å": 2.32, "mean_Å": 2.34}}, "charge_e": -0.7, "volume_Å³": 16.6, "moment_μB": 0.0}, "host_atoms_displaced_over_1_Å_at_the_start": {"Pd": 2, "Si": 1}, "rise_in_the_cell's_pressure_on_insertion_GPa": 1.73, "estimated_change_at_a_relaxed_volume_eV": {"solution_energy": -0.08, "barrier": -0.01}, "at_the_top": {"neighbours": {"Pd": {"count": 8, "shortest_Å": 2.61, "mean_Å": 2.81}, "Si": {"count": 2, "shortest_Å": 2.28, "mean_Å": 2.32}}, "charge_e": -0.49, "volume_Å³": 16.3, "moment_μB": 0.0}, "moving_most_across_the_top": "the guest", "at_the_end": {"neighbours": {"Pd": {"count": 9, "shortest_Å": 2.51, "mean_Å": 2.74}, "Si": {"count": 2, "shortest_Å": 2.34, "mean_Å": 2.43}}, "charge_e": -0.34, "volume_Å³": 15.3, "moment_μB": 0.0}, "jump_Å": 2.07, "neighbours_left_behind": 5, "other_atoms_that_moved_over_1_Å": ["Pd 1.9", "Si 1.7", "Pd 1.2", "Si 1.1"], "band": [[0.0, 0.0], [0.2, 0.09], [0.4, 0.35], [0.9, 0.62], [1.2, 0.58], [1.3, 0.55], [1.5, 0.52], [1.6, 0.46], [1.8, 0.41], [1.9, 0.32], [2.1, 0.22]], "other_bands'_tops_eV": ["0.62", "0.62", "1.09 (unfinished)", "1.23 (unfinished)", "1.32 (unfinished)"], "moved_with_spin": false, "rise_in_the_cell's_pressure_from_start_to_top_GPa": 0.11}}, {"cell": 1, "solution_energy_eV": {"r²SCAN": 0.3, "PBEsol": 0.31, "RPBE": 0.3}, "barrier_eV": {"r²SCAN": 1.18, "PBEsol": 0.99, "RPBE": 1.11}, "top_over_the_element_eV": {"r²SCAN": 1.48, "PBEsol": 1.29, "RPBE": 1.41}, "end_over_start_eV": {"r²SCAN": 0.63, "PBEsol": 0.65, "RPBE": 0.59}, "log10_of_the_hop's_rate_per_s": {"100 °C": {"r²SCAN": -3.1, "PBEsol": -0.4, "RPBE": -2.1, "spread": 2.7}, "400 °C": {"r²SCAN": 4.3, "PBEsol": 5.8, "RPBE": 4.8, "spread": 1.5}}, "in_r²SCAN": {"start's_distance_from_the_void_Å": 0.8, "at_the_start": {"neighbours": {"Pd": {"count": 9, "shortest_Å": 2.61, "mean_Å": 2.76}, "Si": {"count": 2, "shortest_Å": 2.27, "mean_Å": 2.36}}, "charge_e": -0.44, "volume_Å³": 15.9, "moment_μB": 0.0, "atoms_near": "Si -2.09 -0.01 0.87; Si 1.36 -0.94 1.81; Pd 0.66 -2.51 0.22; Pd 1.52 1.39 1.71; Pd 1.48 2.03 -0.94; Pd 0.95 -0.89 -2.41; Pd -1.64 2.22 0.12; Pd -1.76 -1.76 -1.28; Pd -1.27 0.70 -2.42; Pd -0.97 -1.41 2.30; Pd 2.79 -0.55 -0.42; Si -0.47 2.78 -2.00"}, "host_atoms_displaced_over_1_Å_at_the_start": {"Pd": 1, "Si": 1}, "rise_in_the_cell's_pressure_on_insertion_GPa": 1.52, "estimated_change_at_a_relaxed_volume_eV": {"solution_energy": -0.06, "barrier": 0.0}, "at_the_top": {"neighbours": {"Pd": {"count": 10, "shortest_Å": 2.61, "mean_Å": 2.81}, "Si": {"count": 2, "shortest_Å": 2.31, "mean_Å": 2.48}}, "charge_e": -0.31, "volume_Å³": 15.7, "moment_μB": 0.0, "atoms_near": "Si -0.44 0.98 2.04; Pd 2.17 -1.27 0.68; Pd -0.02 1.74 -1.96; Si -2.26 -1.09 -0.87; Pd -2.31 1.28 -0.35; Pd -0.29 -2.63 0.38; Pd -0.12 -0.92 -2.56; Pd -2.07 -0.86 1.63; Pd -0.14 2.87 0.52; Pd 2.05 1.30 1.72; Pd 2.30 0.12 -1.94; Pd 0.36 -1.07 2.89; Pd 1.66 -2.71 -1.51"}, "moving_most_across_the_top": "Pd, 2.7 Å from the guest", "at_the_end": {"neighbours": {"Pd": {"count": 9, "shortest_Å": 2.55, "mean_Å": 2.78}, "Si": {"count": 2, "shortest_Å": 2.3, "mean_Å": 2.31}}, "charge_e": -0.59, "volume_Å³": 16.0, "moment_μB": 0.0}, "jump_Å": 2.81, "neighbours_left_behind": 7, "other_atoms_that_moved_over_1_Å": ["Pd 2.2", "Pd 1.9", "Pd 1.1"], "band": [[0.0, 0.0], [0.3, 0.27], [0.6], [0.9, 0.92], [1.4, 0.83], [1.4, 0.94], [1.7], [2.1, 0.94], [2.5, 0.81], [2.7, 0.66], [2.8, 0.54]], "other_bands'_tops_eV": ["1.03", "1.41 (to no well)", "1.33 (unfinished)", "1.62 (unfinished)", "1.84 (unfinished)"], "moved_with_spin": false, "rise_in_the_cell's_pressure_from_start_to_top_GPa": 0.02}}, {"cell": 2, "solution_energy_eV": {"r²SCAN": 0.44, "PBEsol": 0.45, "RPBE": 0.42}, "barrier_eV": {"r²SCAN": 1.16, "PBEsol": 1.37}, "top_over_the_element_eV": {"r²SCAN": 1.6, "PBEsol": 1.82, "RPBE": 1.45}, "end_over_start_eV": {"r²SCAN": 0.66, "PBEsol": 0.79, "RPBE": 0.62}, "log10_of_the_hop's_rate_per_s": {"100 °C": {"r²SCAN": -2.8, "PBEsol": -5.6, "RPBE": -1.0, "spread": 4.6}, "400 °C": {"r²SCAN": 4.5, "PBEsol": 2.9, "RPBE": 5.4, "spread": 2.5}}, "in_r²SCAN": {"start's_distance_from_the_void_Å": 0.5, "at_the_start": {"neighbours": {"Pd": {"count": 10, "shortest_Å": 2.63, "mean_Å": 2.79}, "Si": {"count": 2, "shortest_Å": 2.38, "mean_Å": 2.38}}, "charge_e": -0.38, "volume_Å³": 15.4, "moment_μB": 0.0, "atoms_near": "Si 1.08 2.02 -0.64; Si 0.29 -1.25 -2.01; Pd -1.41 1.49 -1.65; Pd 2.36 -1.02 -0.67; Pd -0.44 -2.65 -0.12; Pd -0.41 0.42 2.67; Pd 2.15 0.94 1.43; Pd -0.54 2.49 1.05; Pd -2.62 0.33 0.92; Pd -2.16 -1.16 -1.48; Pd 1.25 -1.89 1.89; Pd 1.30 0.82 -2.63"}, "host_atoms_displaced_over_1_Å_at_the_start": {"Pd": 2, "Si": 2}, "rise_in_the_cell's_pressure_on_insertion_GPa": 1.54, "estimated_change_at_a_relaxed_volume_eV": {"solution_energy": -0.07, "barrier": -0.09}, "at_the_top": {"neighbours": {"Pd": {"count": 9, "shortest_Å": 2.69, "mean_Å": 2.87}, "Si": {"count": 2, "shortest_Å": 2.32, "mean_Å": 2.33}}, "charge_e": -0.43, "volume_Å³": 17.2, "moment_μB": 0.0, "atoms_near": "Si 0.51 -2.11 -0.80; Si 0.98 2.01 0.70; Pd -0.96 1.41 2.08; Pd -0.54 1.50 -2.19; Pd -2.35 -1.39 -0.57; Pd -2.46 1.33 -0.19; Pd 1.85 -1.90 1.13; Pd 2.48 -0.83 -1.30; Pd -0.59 -1.12 -2.66; Pd -0.78 -2.65 1.31; Pd 1.57 0.35 2.62; Pd 3.16 1.31 0.23; Pd -0.77 3.39 -0.11; Pd 1.69 2.69 -1.60"}, "moving_most_across_the_top": "the guest", "at_the_end": {"neighbours": {"Pd": {"count": 10, "shortest_Å": 2.59, "mean_Å": 2.84}, "Si": {"count": 2, "shortest_Å": 2.3, "mean_Å": 2.39}}, "charge_e": -0.34, "volume_Å³": 16.1, "moment_μB": 0.0}, "jump_Å": 2.32, "neighbours_left_behind": 5, "other_atoms_that_moved_over_1_Å": ["Pd 1.6", "Pd 1.4", "Pd 1.3", "Si 1.3", "Pd 1.3", "Pd 1.2", "Si 1.2", "Pd 1.1", "Pd 1.1", "Pd 1.0"], "band": [[0.0, 0.0], [0.1, 0.13], [0.1, 0.22], [0.4, 0.47], [0.6, 0.68], [0.8, 0.62], [1.0, 0.67], [1.5], [2.0, 0.71], [2.2, 0.54], [2.3, 0.47]], "other_bands'_tops_eV": ["0.93", "1.04", "1.22", "1.03 (unfinished)", "1.08 (unfinished)"], "moved_with_spin": false, "rise_in_the_cell's_pressure_from_start_to_top_GPa": 0.85}}, {"cell": 2, "took_the_site_of_a_host_atom": "Pd", "solution_energy_eV": {"r²SCAN": 0.74, "RPBE": 0.67}, "barrier_eV": {"r²SCAN": 1.25, "PBEsol": 1.14, "RPBE": 1.11}, "top_over_the_element_eV": {"r²SCAN": 1.99, "PBEsol": 1.99, "RPBE": 1.79}, "end_over_start_eV": {"r²SCAN": 0.52, "PBEsol": 0.38, "RPBE": 0.47}, "log10_of_the_hop's_rate_per_s": {"100 °C": {"r²SCAN": -4.0, "PBEsol": -2.6, "RPBE": -2.1, "spread": 1.9}, "400 °C": {"r²SCAN": 3.8, "PBEsol": 4.6, "RPBE": 4.8, "spread": 1.0}}, "in_r²SCAN": {"start's_distance_from_the_void_Å": 1.8, "at_the_start": {"neighbours": {"Pd": {"count": 11, "shortest_Å": 2.63, "mean_Å": 2.88}, "Si": {"count": 1, "shortest_Å": 2.27, "mean_Å": 2.27}}, "charge_e": -0.33, "volume_Å³": 16.7, "moment_μB": 0.0, "atoms_near": "Si -0.96 -0.60 1.96; Pd 2.33 0.31 1.18; Pd -0.10 -1.97 -1.79; Pd -1.47 2.17 -1.05; Pd 1.49 -2.38 0.25; Pd 0.31 0.74 -2.71; Pd -2.19 -0.30 -1.80; Pd -1.80 1.65 1.54; Pd 0.75 2.68 0.79; Pd -1.90 -2.21 0.46; Pd 2.51 1.54 -1.17; Pd 2.36 -1.01 -1.90; Pd 1.17 -1.46 2.72; Pd 0.38 1.21 3.14"}, "host_atoms_displaced_over_1_Å_at_the_start": {"Pd": 3, "Si": 1}, "rise_in_the_cell's_pressure_on_insertion_GPa": 1.85, "estimated_change_at_a_relaxed_volume_eV": {"solution_energy": -0.09, "barrier": -0.03}, "at_the_top": {"neighbours": {"Pd": {"count": 9, "shortest_Å": 2.61, "mean_Å": 2.74}, "Si": {"count": 1, "shortest_Å": 2.36, "mean_Å": 2.36}}, "charge_e": -0.2, "volume_Å³": 16.2, "moment_μB": 0.0, "atoms_near": "Si -0.60 0.96 2.08; Pd 2.08 -0.84 1.33; Pd -2.54 -0.37 0.59; Pd 2.38 0.71 -0.96; Pd 0.53 -0.47 -2.58; Pd -1.19 2.42 0.05; Pd -1.46 -1.82 -1.44; Pd 0.34 -2.78 0.42; Pd 1.40 2.09 1.36; Pd -0.34 -1.28 2.67; Pd 2.30 -2.04 -1.44; Pd -2.92 0.96 -1.83"}, "moving_most_across_the_top": "Pd, 2.7 Å from the guest", "at_the_end": {"neighbours": {"Pd": {"count": 10, "shortest_Å": 2.51, "mean_Å": 2.76}, "Si": {"count": 1, "shortest_Å": 2.31, "mean_Å": 2.31}}, "charge_e": -0.29, "volume_Å³": 15.8, "moment_μB": 0.0}, "jump_Å": 2.03, "neighbours_left_behind": 6, "other_atoms_that_moved_over_1_Å": ["Pd 2.5", "Si 2.2", "Si 1.2", "Si 1.1", "Pd 1.0"], "band": [[0.0, 0.0], [0.1, 0.2], [0.5, 0.68], [0.8, 0.76], [0.9, 0.82], [1.2, 0.99], [1.6, 1.08], [1.9, 1.23], [2.0, 0.89], [2.1, 0.68], [2.0, 0.58]], "other_bands'_tops_eV": ["1.34", "1.34", "1.68 (unfinished)", "1.89 (unfinished)", "3.01 (unfinished)"], "moved_with_spin": false, "rise_in_the_cell's_pressure_from_start_to_top_GPa": 0.31}}, {"cell": 3, "solution_energy_eV": {"r²SCAN": 1.01, "PBEsol": 1.06, "RPBE": 0.98}, "barrier_eV": {"r²SCAN": 0.88, "PBEsol": 0.99, "RPBE": 0.8}, "top_over_the_element_eV": {"r²SCAN": 1.89, "PBEsol": 2.05, "RPBE": 1.78}, "end_over_start_eV": {"r²SCAN": -0.08, "PBEsol": -0.05, "RPBE": -0.08}, "log10_of_the_hop's_rate_per_s": {"100 °C": {"r²SCAN": 1.0, "PBEsol": -0.5, "RPBE": 2.1, "spread": 2.6}, "400 °C": {"r²SCAN": 6.5, "PBEsol": 5.7, "RPBE": 7.2, "spread": 1.5}}, "in_r²SCAN": {"start's_distance_from_the_void_Å": 0.9, "at_the_start": {"neighbours": {"Pd": {"count": 9, "shortest_Å": 2.62, "mean_Å": 2.81}, "Si": {"count": 3, "shortest_Å": 2.33, "mean_Å": 2.51}}, "charge_e": -0.4, "volume_Å³": 15.6, "moment_μB": 0.0, "atoms_near": "Si 0.23 2.27 -0.47; Si -1.54 0.22 1.85; Pd 1.36 -0.97 -2.02; Pd 1.50 1.27 1.81; Pd -2.26 1.46 -0.06; Pd -1.81 -1.90 0.64; Si -0.66 -2.25 -1.49; Pd 0.35 -1.40 2.38; Pd -0.43 1.16 -2.51; Pd 2.50 -1.49 0.49; Pd 2.32 1.54 -1.06; Pd -2.39 -0.66 -1.79; Pd 0.53 -3.36 0.23; Pd -0.69 3.10 1.52"}, "host_atoms_displaced_over_1_Å_at_the_start": {"Pd": 1}, "rise_in_the_cell's_pressure_on_insertion_GPa": 1.74, "estimated_change_at_a_relaxed_volume_eV": {"solution_energy": -0.09, "barrier": -0.07}, "at_the_top": {"neighbours": {"Pd": {"count": 6, "shortest_Å": 2.6, "mean_Å": 2.72}, "Si": {"count": 3, "shortest_Å": 2.29, "mean_Å": 2.33}}, "charge_e": -0.72, "volume_Å³": 17.1, "moment_μB": 0.0, "atoms_near": "Si -1.95 0.14 1.18; Si 0.45 1.90 -1.24; Si 1.76 -0.49 1.56; Pd 2.53 0.12 -0.56; Pd -1.45 -2.02 -0.85; Pd -2.31 0.79 -1.22; Pd 0.54 -2.49 1.01; Pd -0.12 0.68 2.67; Pd -1.23 2.52 0.65; Pd -0.41 0.66 -3.19"}, "moving_most_across_the_top": "Pd, 2.6 Å from the guest", "at_the_end": {"neighbours": {"Pd": {"count": 8, "shortest_Å": 2.61, "mean_Å": 2.79}, "Si": {"count": 3, "shortest_Å": 2.29, "mean_Å": 2.42}}, "charge_e": -0.51, "volume_Å³": 16.0, "moment_μB": 0.0}, "jump_Å": 2.74, "neighbours_left_behind": 8, "other_atoms_that_moved_over_1_Å": ["Pd 2.6"], "band": [[0.0, 0.0], [0.2, 0.26], [0.5, 0.52], [0.5, 0.36], [1.1, 0.76], [1.5, 0.9], [1.9, 0.82], [2.5, 0.71], [3.1, 0.53], [3.1, 0.32], [2.7, -0.05]], "other_bands'_tops_eV": ["0.93", "0.98", "1.21 (to no well)", "1.24 (unfinished)", "1.36 (unfinished)"], "moved_with_spin": false, "rise_in_the_cell's_pressure_from_start_to_top_GPa": 0.62}}, {"cell": 3, "solution_energy_eV": {"r²SCAN": 0.62, "PBEsol": 0.39, "RPBE": 0.67}, "barrier_eV": {"r²SCAN": 0.66, "PBEsol": 0.78, "RPBE": 0.53}, "top_over_the_element_eV": {"r²SCAN": 1.29, "PBEsol": 1.17, "RPBE": 1.19}, "end_over_start_eV": {"r²SCAN": 0.23, "PBEsol": 0.38, "RPBE": 0.19}, "log10_of_the_hop's_rate_per_s": {"100 °C": {"r²SCAN": 4.0, "PBEsol": 2.4, "RPBE": 5.8, "spread": 3.4}, "400 °C": {"r²SCAN": 8.2, "PBEsol": 7.3, "RPBE": 9.2, "spread": 1.9}}, "in_r²SCAN": {"start's_distance_from_the_void_Å": 2.6, "at_the_start": {"neighbours": {"Pd": {"count": 8, "shortest_Å": 2.61, "mean_Å": 2.72}, "Si": {"count": 2, "shortest_Å": 2.34, "mean_Å": 2.35}}, "charge_e": -0.53, "volume_Å³": 16.0, "moment_μB": 0.0, "atoms_near": "Si -0.34 2.09 1.00; Si 1.25 -1.44 1.37; Pd 0.61 1.77 -1.82; Pd -0.38 0.29 2.59; Pd -0.49 -0.71 -2.52; Pd -2.49 -0.82 -0.56; Pd 0.74 -2.48 -0.85; Pd -1.02 -2.32 1.21; Pd 2.43 1.36 0.46; Pd 2.27 -0.33 -1.67; Pd -2.01 2.21 -1.33; Pd -2.67 1.56 1.19"}, "host_atoms_displaced_over_1_Å_at_the_start": {"Pd": 9, "Si": 2}, "rise_in_the_cell's_pressure_on_insertion_GPa": 1.07, "estimated_change_at_a_relaxed_volume_eV": {"solution_energy": -0.04, "barrier": -0.03}, "at_the_top": {"neighbours": {"Pd": {"count": 8, "shortest_Å": 2.61, "mean_Å": 2.79}, "Si": {"count": 2, "shortest_Å": 2.28, "mean_Å": 2.33}}, "charge_e": -0.49, "volume_Å³": 16.3, "moment_μB": 0.0, "atoms_near": "Si 0.51 -1.82 1.28; Si -1.22 2.01 0.34; Pd -1.45 0.40 2.12; Pd 1.54 -0.04 -2.14; Pd 0.04 -2.36 -1.26; Pd -0.58 1.58 -2.11; Pd 2.06 1.74 -0.04; Pd -1.79 -2.22 0.74; Pd 2.70 -0.84 0.90; Pd -2.89 -0.45 -0.95; Pd 0.46 2.44 2.14; Pd 0.94 -0.53 3.20; Pd -1.20 -0.85 -3.10; Si 2.48 1.16 2.25"}, "moving_most_across_the_top": "the guest", "at_the_end": {"neighbours": {"Pd": {"count": 8, "shortest_Å": 2.7, "mean_Å": 2.83}, "Si": {"count": 4, "shortest_Å": 2.34, "mean_Å": 2.43}}, "charge_e": -0.53, "volume_Å³": 15.9, "moment_μB": 0.0}, "jump_Å": 2.13, "neighbours_left_behind": 4, "other_atoms_that_moved_over_1_Å": ["Pd 2.0", "Pd 1.1"], "band": [[0.0, 0.0], [0.2, 0.09], [0.4, 0.35], [0.7, 0.61], [1.0, 0.73], [1.4, 0.65], [1.6, 0.5], [1.8, 0.38], [1.9, 0.37], [2.0, 0.31], [2.1, 0.26]], "other_bands'_tops_eV": ["0.73", "1.02", "1.46", "0.95 (unfinished)", "0.99 (unfinished)", "1.11 (unfinished)"], "moved_with_spin": false, "rise_in_the_cell's_pressure_from_start_to_top_GPa": 0.4}}], "run_times": ["a search for paths on the learned potential PET-MAD-S 1.6 (101 atoms): 5,084 s on 16 vCPUs (AMD EPYC).", "r²SCAN relaxations and elastic bands in our DFT code, for a guest in a void, 14 runs (101 atoms): 31 to 104 s each on one H200.", "searches for saddles and their ends with a learned potential, and not DFT, 6 runs (101 atoms): 83 to 276 s each on one shared H100.", "searches for lower electronic states, and single points in r²SCAN, PBEsol and RPBE, in our DFT code, 8 runs (100 to 101 atoms): 31 to 98 s each on one H200.", "a search for paths on the learned potential PET-MAD-S 1.6, 2 runs (101 atoms): 3,670 to 3,772 s each on 4 vCPUs (AMD EPYC).", "r²SCAN relaxation of an element's crystal in our DFT code (1 atoms): 9 s on 8 vCPUs (AMD EPYC).", "PBEsol relaxation of an element's crystal in our DFT code (1 atoms): 7 s on 8 vCPUs (AMD EPYC).", "RPBE relaxation of an element's crystal in our DFT code (1 atoms): 9 s on 8 vCPUs (AMD EPYC).", "searches for lower electronic states, and single points in r²SCAN, PBEsol and RPBE, in our DFT code (100 atoms): 33 s on one H100."]}